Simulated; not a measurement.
{"fragment": "H", "formula": "H", "covered_by": "F*, 9 in the cell, or 7.2 a nm²", "face": "tetragonal WSi₂(112)", "about": "Part of a network of reactions for the thermal atomic layer deposition of WSi2 on itself. The slab was cut from the crystal at rev-vdW-DF2's lattice (a = 3.226, c = 7.858 Å), and is 8.4 Å thick, with its lowest 57% of atoms held and Si outermost. In rev-vdW-DF2 it had the lowest surface energy of 19 endings of 9 low-index faces that aren't polar, each in its smallest cell, at chemical potentials midway between those of the film's equilibria with its two neighbouring solids. In rev-vdW-DF2's tests of this slab with Cl, CO and an adatom, a finer k-mesh than the energies' moved an energy of adsorption by up to 0.005 eV (0.3%), a wider cell (where the site was the same) by 0.04 eV (2.4%), and more held layers by 0.09 eV (5.5%), where the percentages are of those energies' mean size. Its outer atoms shift off their symmetric places, in patterns that lie within 0.02 eV a cell of one another. The film is taken to be this form of the crystal, though it may grow in another, or be amorphous.", "method": "Plane-wave PAW DFT in our DFT code. rev-vdW-DF2 made the structures and vibrations, from starts that learned potentials proposed, and r²SCAN+rVV10, optB88-vdW and RPBE are single points on those structures. optB88-vdW is close kin to rev-vdW-DF2, so their agreement shows little. RPBE has no dispersion, so it binds large fragments too weakly, to the slab and to each other. A star marks what is adsorbed. Energies are electronic, with no zero-point energy unless they say so. PET-MAD ran with D3 dispersion. The slab is W24Si60, with its lowest 48 atoms held, in a cell of 1.24 nm² by 25 Å, with a dipole correction. Its k-mesh is 2×2 shifted for structures and 3×3 for energies, which are extrapolated from a Gaussian smearing of 0.2 eV. Each energy had a search for lower electronic states. rev-vdW-DF2's also tested for a magnet, and the other methods have spin only where it found one. In a bond or a structure the slab's atoms are marked (s) and the layer's (l), and z is from the slab's highest atom under the layer alone. Atoms count as bonded within 1.22 times the sum of their covalent radii plus 0.1 Å, and hollows of different stacking aren't told apart. Wavenumbers are with the slab held still, so by the reduced mass the stretch of a bond to one of its atoms is too low, by up to about half where that atom is much the lighter. The layer is held still too, so the stretch of a heavy atom's bond to one of its light atoms can be several times too low. The layer's copies are spectators, and whatever the equation names is added to them. Every structure has that same count, which stay whole on the slab but are arranged anew, and its energy is taken against the layer alone, as its own search arranged it, which needn't be the lowest way. What is added can squeeze the spectators into the rest of a small cell, which can cost more than on a wide face at this coverage. Only a metal atom that is added, bare or in a complex, may bond to spectators, and not if one of its ligands is their like. Any other bond to one counts as another species, and so as another step. Whether such a layer would form, or last at a process's temperature, isn't tested here.", "the_layer_alone_in_rev-vdW-DF2": {"copies_by_their_bonds": {"F to 1 Si": 7, "F to 1 Si and 1 W": 2}, "it_rebuilds_the_face": "It moves atoms of the slab by up to about 1.4 Å."}, "known_errors": ["Against 9 binding energies of H, O and small molecules on Ru, Rh and Ir, derived from measurements, the mean absolute error was 0.33 eV (29% of the mean size) in rev-vdW-DF2, 0.49 (43%) in r²SCAN+rVV10, 0.33 (29%) in optB88-vdW and 0.29 (25%) in RPBE. In rev-vdW-DF2, all of them were too strong. RPBE's error is mostly that of NH₃ and two alkanes, which it binds too weakly or not at all. In rev-vdW-DF2, 7 differences between them of over 0.2 eV (0.61 on average) were 25% off, and 100% had the right sign. So rev-vdW-DF2 missed our pass mark (0.2 eV and 25%, with differences under 50% off and 85% right in sign). Trends between faces are barely tested. No measured case had a halogen, a precursor or a large ligand, or was on Mo or a compound.", "That check is of clean faces. Among spectators only two values were checked, water's binding among O on Ru and CO's barrier to burning among O on Rh (with 0.44 of a layer, against the measured 0.5), and the mean absolute error was 0.18 eV (20% of the mean size) in rev-vdW-DF2, 0.33 (37%) in r²SCAN+rVV10, 0.18 (21%) in optB88-vdW and 0.27 (30%) in RPBE. These are too few for a pass.", "A lower arrangement may exist. A fragment that is no step's reactant has seldom had such a start.", "Of 161 random states and tops on covered faces, a search twice as long from another seed found one lower by over 0.1 eV for 29 (18%), by 1.12 eV at most, and only a higher one for 25. It found one for 1 of the 2 that had none.", "In 14 random cases with no spin in the narrower cells, VASP's r²SCAN+rVV10 gave the saddles' heights over their two ends within 0.008 eV of this program's on average (1.0% of their mean size), and 0.04 eV at worst."], "search": "The learned potential PET-MAD relaxed 124 starts, and then 64 changes to the lowest. Some were set aside, as a spectator rose out of contact with the slab (7 starts); one of the slab's atoms left its site (5 starts). Another learned potential relaxed the lowest again. DFT relaxed 5 of the proposed structures.", "reaction": "0.5 H2(g) → H*", "its_energy_eV": {"covered": {"rev-vdW-DF2": -0.3, "r²SCAN+rVV10": -0.39, "optB88-vdW": -0.26, "RPBE": -0.16, "range": "0.23 eV, 83% of their mean size (0.13 eV without RPBE)", "signs": "agree"}, "clean": {"rev-vdW-DF2": -0.57, "r²SCAN+rVV10": -0.68, "optB88-vdW": -0.58, "RPBE": -0.52}}, "rise_from_the_clean_face_eV": {"rev-vdW-DF2": 0.28, "r²SCAN+rVV10": 0.3, "optB88-vdW": 0.32, "RPBE": 0.36, "range": "0.08 eV, 25% of their mean size (0.04 eV without RPBE)", "signs": "agree"}, "in_rev-vdW-DF2": {"bonded": "H to 1 W", "bonded_on_the_clean_face": "H to 1 Si", "bonds_to_the_slab_Å": {"H1–W(s)": [1.75]}, "bader_charge_e": -0.28, "work_function_eV": {"the_layer_alone": 6.2, "with_it": 6.18}, "wavenumbers_cm-1": "443 582 1837", "to_the_nearest_spectators_Å": ["H1–F(l) 2.37", "H1–F(l) 2.82", "H1–F(l) 4.92"], "structure_Å": "H1 0.00 0.00 -0.36; W(s) 0.19 0.17 -2.09; F(l) -1.52 -1.45 0.73; F(l) 1.67 1.96 0.78; F(l) 4.19 -2.04 1.19"}, "notes_on_the_results": {"doubts": ["H*, with the layer, moves an atom of the slab by about 1.36 Å, so it doesn't simply lie on the face as that was cut."]}, "run_times": ["a search for a fragment's layers with the learned potential PET-MAD (113 atoms): 4,293 s on 16 vCPUs (AMD EPYC).", "anneals by molecular dynamics, and relaxations with a learned potential, and not DFT (93 atoms): 105 s on one shared H100.", "relaxations with a learned potential, and not DFT, 2 runs (93 to 94 atoms): 1 to 2 s each on one shared H100.", "rev-vdW-DF2 relaxation of a slab in our DFT code, 10 runs (93 to 94 atoms): 76 to 214 s each on 16 vCPUs (AMD EPYC, Intel Xeon).", "rev-vdW-DF2 single point on a slab in our DFT code, with a search for lower electronic states, 4 runs (93 to 94 atoms): 24 to 240 s each on 16 vCPUs (AMD EPYC, Intel Xeon).", "a search for a fragment's poses with the learned potential PET-MAD (85 atoms): 98 s on 16 vCPUs (AMD EPYC).", "a search for a fragment's poses among spectators with the learned potential PET-MAD (94 atoms): 712 s on 16 vCPUs (AMD EPYC).", "r²SCAN+rVV10 single point on a slab in our DFT code, with a search for lower electronic states, 2 runs (93 to 94 atoms): 137 to 154 s each on 16 vCPUs (AMD EPYC, Intel Xeon).", "optB88-vdW single point on a slab in our DFT code, with a search for lower electronic states, 2 runs (93 to 94 atoms): 37 to 63 s each on 16 vCPUs (AMD EPYC).", "RPBE single point on a slab in our DFT code, with a search for lower electronic states, 2 runs (93 to 94 atoms): 46 to 54 s each on 16 vCPUs (AMD EPYC, Intel Xeon).", "rev-vdW-DF2 force constants of an adsorbate by finite differences in our DFT code (94 atoms): 83 s on 16 vCPUs (AMD EPYC)."]}